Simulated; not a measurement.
{"formula": "Ca3FeAlZr2SiO12", "space_group": "I-42d", "property": "electric field gradients and quadrupole couplings", "method": {"name": "r²SCAN+U (U = 2.5 eV on Fe)", "program": "dft", "known_error": "In our tests on 74 crystals, none a known magnet or with a U, 83 quadrupole couplings lay typically 10% from the measured ones, but small ones can be far off, and in four salts with nearly degenerate d orbitals Fe's Mössbauer splittings were mostly 1.6 to 3 times too large."}, "notes": ["The gradients are for atoms at rest. Vzz is the tensor's principal value of largest size. A coupling is the size of eQVzz/h, for the isotope's tabulated quadrupole moment Q (Stone, IAEA, INDC(NDS)-0833, 2021). A site's number counts its element's sites in the structure's order.", "The gradients are those of the magnetic state, whose order, uneven filling of the orbitals or slight distortion can give a site a gradient or an asymmetry that the structure's symmetry forbids. Where it makes a site's atoms differ, the largest is given. An NQR line leaves out the hyperfine field of that order, which would split it.", "The remaining notes are on the crystal's structure and ground state.", "In our tests on oxides, the gap in r²SCAN with a U missed measured ones by 0.5 eV on average, and was about as often too wide as too narrow.", "r²SCAN+U can choose the wrong magnetic order, or give one to a crystal that really has none."], "structure": {"cell": {"a": 12.604, "c": 12.425}, "sites": [["Ca", "8c", 0, 0, 0.2501], ["Ca", "8d", 0.123, 0.25, 0.125], ["Ca", "8d", 0.6264, 0.25, 0.125], ["Fe", "8d", 0.3744, 0.25, 0.125], ["Al", "8d", 0.8746, 0.25, 0.125], ["Zr", "16e", -0.0004, 0.248, 0.8752], ["Si", "4a", 0, 0, 0], ["Si", "4b", 0, 0, 0.5], ["O", "16e", 0.0266, 0.1893, 0.721], ["O", "16e", 0.0342, 0.6981, 0.029], ["O", "16e", 0.0427, 0.0938, 0.4192], ["O", "16e", 0.0478, 0.5903, 0.3317], ["O", "16e", 0.153, 0.7252, 0.8196], ["O", "16e", 0.1531, 0.2161, 0.923]], "relaxed_in": "r²SCAN+U (U = 2.5 eV on Fe)", "starting_structure": "a calculated one from the Materials Project"}, "values": {"sites": {"Ca1": {"Vzz_1e21_V_per_m2": 2.07, "asymmetry": 0.0, "isotope": "43Ca", "quadrupole_coupling_size_MHz": 2.04, "highest_NQR_line_MHz": 0.437}, "Ca2": {"Vzz_1e21_V_per_m2": -3.58, "asymmetry": 0.65, "isotope": "43Ca", "quadrupole_coupling_size_MHz": 3.53, "highest_NQR_line_MHz": 0.724}, "Ca3": {"Vzz_1e21_V_per_m2": 3.78, "asymmetry": 0.56, "isotope": "43Ca", "quadrupole_coupling_size_MHz": 3.73, "highest_NQR_line_MHz": 0.773}, "Fe": {"Vzz_1e21_V_per_m2": -6.17, "asymmetry": 0.42}, "Al": {"Vzz_1e21_V_per_m2": -1.63, "asymmetry": 0.46, "Vzz_axis": "at right angles to c", "isotope": "27Al", "quadrupole_coupling_size_MHz": 5.77, "highest_NQR_line_MHz": 1.67}, "Zr": {"Vzz_1e21_V_per_m2": 9.13, "asymmetry": 0.31, "isotope": "91Zr", "quadrupole_coupling_size_MHz": 38.8, "highest_NQR_line_MHz": 11.4}, "Si1": {"Vzz_1e21_V_per_m2": -1.33, "asymmetry": 0.0}, "Si2": {"Vzz_1e21_V_per_m2": -1.06, "asymmetry": 0.0}, "O1": {"Vzz_1e21_V_per_m2": 3.65, "asymmetry": 0.27, "isotope": "17O", "quadrupole_coupling_size_MHz": 2.26, "highest_NQR_line_MHz": 0.669}, "O2": {"Vzz_1e21_V_per_m2": 2.75, "asymmetry": 0.35, "isotope": "17O", "quadrupole_coupling_size_MHz": 1.7, "highest_NQR_line_MHz": 0.498}, "O3": {"Vzz_1e21_V_per_m2": 5.3, "asymmetry": 0.03, "isotope": "17O", "quadrupole_coupling_size_MHz": 3.28, "highest_NQR_line_MHz": 0.983}, "O4": {"Vzz_1e21_V_per_m2": 5.22, "asymmetry": 0.18, "isotope": "17O", "quadrupole_coupling_size_MHz": 3.23, "highest_NQR_line_MHz": 0.964}, "O5": {"Vzz_1e21_V_per_m2": 3.2, "asymmetry": 0.45, "isotope": "17O", "quadrupole_coupling_size_MHz": 1.98, "highest_NQR_line_MHz": 0.573}, "O6": {"Vzz_1e21_V_per_m2": 2.41, "asymmetry": 0.6, "isotope": "17O", "quadrupole_coupling_size_MHz": 1.49, "highest_NQR_line_MHz": 0.421}}}, "ground_state": {"method": "r²SCAN+U", "program": "dft", "energy_above_hull_meV_per_atom": 0, "magnetic_order": "antiferromagnetic"}, "notes_on_the_results": {"notes": ["By Löwdin's projections, Al's p orbital along the axis of Vzz holds 0.45 electrons, and the two across it 0.41 each on average. These counts move charge from anions to cations, so they compare only between sites with like neighbours, and to about 0.03 electron. In our tests an imbalance of under 0.2 electron followed the gradient poorly."]}, "run_times": {"this_property": ["r²SCAN+U single point with electric field gradients (80 atoms, 45 k-points, spin-polarised): 3.0 min on 16 vCPUs (AMD EPYC).", "r²SCAN+U single point (80 atoms, 45 k-points, spin-polarised): 3.6 min on 16 vCPUs (AMD EPYC).", "Together these used 1.8 vCPU-hours."]}}